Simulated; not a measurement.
{"formula": "MnSnF6", "space_group": "Fm-3m", "property": "electric field gradients and quadrupole couplings", "method": {"name": "r²SCAN+U (U = 1.7 eV on Mn)", "program": "dft", "known_error": "In our tests on 74 crystals, none a known magnet or with a U, 83 quadrupole couplings lay typically 10% from the measured ones, but small ones can be far off, and in four salts with nearly degenerate d orbitals Fe's Mössbauer splittings were mostly 1.6 to 3 times too large."}, "notes": ["The gradients are for atoms at rest. Vzz is the tensor's principal value of largest size. A coupling is the size of eQVzz/h, for the isotope's tabulated quadrupole moment Q (Stone, IAEA, INDC(NDS)-0833, 2021).", "Spin–orbit coupling is left out, which can move the gradients at and beside Sn. In our tests it moved some heavy elements' by next to nothing, and Bi's in Bi₂Se₃ by over half.", "The gradients are those of the magnetic state, whose order, uneven filling of the orbitals or slight distortion can give a site a gradient or an asymmetry that the structure's symmetry forbids. Where it makes a site's atoms differ, the largest is given. An NQR line leaves out the hyperfine field of that order, which would split it.", "The remaining notes are on the crystal's structure and ground state.", "In our tests on five chlorides and bromides, the gap in r²SCAN with a U was up to 1.5 eV too narrow. We have tested no fluoride, whose gap may be several eV too narrow.", "r²SCAN+U can choose the wrong magnetic order, or give one to a crystal that really has none."], "caution": "The crystal's structure or ground state is in some doubt; see the notes after the results.", "values": {"sites": {"Mn": {"Vzz_1e21_V_per_m2": 0.038, "asymmetry": 0.0, "isotope": "55Mn", "quadrupole_coupling_size_MHz": 0.301, "highest_NQR_line_MHz": 0.09}, "Sn": {"Vzz_1e21_V_per_m2": 0.019, "asymmetry": 0.0}, "F": {"Vzz_1e21_V_per_m2": 14.3, "asymmetry": 0.0, "Vzz_axis": "along ⟨100⟩ (along its bonds to Mn and Sn)"}}}, "structure": {"cell": {"a": 8.143}, "sites": [["Mn", "4a", 0, 0, 0], ["Sn", "4b", 0.5, 0.5, 0.5], ["F", "24e", 0.258, 0, 0]], "relaxed_in": "r²SCAN+U (U = 1.7 eV on Mn)", "starting_structure": "a calculated one from the Alexandria database"}, "ground_state": {"method": "r²SCAN+U", "program": "dft", "energy_above_hull_meV_per_atom": 11, "magnetic_order": "antiferromagnetic"}, "notes_on_the_results": {"notes": ["Among the atoms of F, Vzz lies along 3 different directions.", "By Löwdin's projections, F's p orbital along the axis of Vzz holds 1.78 electrons, and the two across it 1.96 each on average. These counts move charge from anions to cations, so they compare only between sites with like neighbours, and to about 0.03 electron. In our tests an imbalance of under 0.2 electron followed the gradient poorly.", "The remaining notes are on the crystal's structure and ground state.", "The crystal lies 11 meV per atom above another structure of this formula, one from the Materials Project in space group R-3."]}, "run_times": {"this_property": ["r²SCAN+U single point with electric field gradients (16 atoms, 216 k-points, spin-polarised): 20 s on 16 vCPUs (AMD EPYC).", "r²SCAN+U single point (16 atoms, 216 k-points, spin-polarised): 18 s on 16 vCPUs (AMD EPYC).", "Together these used 10 vCPU-minutes."]}}